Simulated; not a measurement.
{"formula": "LiGaMo2O8", "space_group": "P-1", "property": "Bader charges", "method": {"name": "r²SCAN, with Bader's analysis of the density", "program": "our DFT code", "known_error": "In our tests on over 100 crystals, our DFT code's and VASP's mean charges of an element differed by 0.01 e in the median, and by about 0.3 e at most, in perchlorates, where our DFT code's match a calculation with all the electrons."}, "notes": ["Sites are numbered by element in the order of the structure's list, and are given only where an element's atoms differ by 0.05 e or more.", "A Bader charge is not an oxidation state: in a salt it's usually smaller, and in an alloy it also counts how the atoms share the space.", "Our own script averages the atoms' charges, and gives any maximum of the density on a bond between two like atoms of a non-metal or metalloid to those atoms.", "The remaining notes are on the crystal's structure and ground state.", "In a wide-gap oxide of Ti, V, Nb, Ta, Mo or W, the gap in r²SCAN is typically 0 to 15% below the measured edge of absorption, by our tests."], "structure": {"cell": {"a": 6.719, "b": 7.09, "c": 7.309, "alpha": 91.03, "beta": 110.51, "gamma": 105.15}, "sites": [["Li", "2i", 0.229, 0.0518, 0.2496], ["Ga", "2i", 0.4048, 0.5998, 0.8199], ["Mo", "2i", 0.1774, 0.5334, 0.2842], ["Mo", "2i", 0.3314, 0.0755, 0.7872], ["O", "2i", 0.0914, 0.9822, 0.8299], ["O", "2i", 0.1146, 0.5518, 0.8465], ["O", "2i", 0.2412, 0.5396, 0.5404], ["O", "2i", 0.2525, 0.0753, 0.5381], ["O", "2i", 0.2807, 0.773, 0.2411], ["O", "2i", 0.3119, 0.3679, 0.2252], ["O", "2i", 0.422, 0.3414, 0.8887], ["O", "2i", 0.4812, 0.8837, 0.8462]], "relaxed_in": "r²SCAN", "starting_structure": "a measured one from the Crystallography Open Database"}, "values": {"mean_charges_e": {"Li": 0.92, "Ga": 2.09, "Mo": 2.77, "O": -1.07}, "charges_of_unlike_sites_e": {"O1": -0.95, "O2": -1.08, "O3": -1.08, "O4": -0.93, "O5": -1.02, "O6": -1.1, "O7": -1.2, "O8": -1.21}, "mean_basin_volumes_Å3": {"Li": 3.4, "Ga": 6.8, "Mo": 10.4, "O": 15.6}}, "ground_state": {"method": "r²SCAN", "program": "our DFT code", "energy_above_hull_meV_per_atom": 0, "magnetic_order": "none"}, "run_times": {"this_property": ["Our DFT code, r²SCAN single point with Bader charges (24 atoms, 140 k-points): 24 s on 16 vCPUs (AMD EPYC)."]}}